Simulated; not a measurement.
{"formula": "TiCoSi", "space_group": "P-62m", "property": "electric field gradients and quadrupole couplings", "method": {"name": "r²SCAN", "program": "dft", "known_error": "In our tests on 74 crystals, none a known magnet or with a U, 83 quadrupole couplings lay typically 10% from the measured ones, but small ones can be far off, and in four salts with nearly degenerate d orbitals Fe's Mössbauer splittings were mostly 1.6 to 3 times too large."}, "notes": ["The gradients are for atoms at rest. Vzz is the tensor's principal value of largest size. A coupling is the size of eQVzz/h, for the isotope's tabulated quadrupole moment Q (Stone, IAEA, INDC(NDS)-0833, 2021). A site's number counts its element's sites in the structure's order.", "The gradients are those of the magnetic state, whose order, uneven filling of the orbitals or slight distortion can give a site a gradient or an asymmetry that the structure's symmetry forbids. Where it makes a site's atoms differ, the largest is given. An NQR line leaves out the hyperfine field of that order, which would split it.", "The remaining notes are on the crystal's structure and ground state.", "A real form can lie above another if it is made at high pressure or temperature. DFT can also misrank two forms, as r²SCAN puts rutile above anatase, and hcp Co above bcc.", "r²SCAN puts the magnetic metals Cr, Fe and Co too low in energy beside many of their compounds, so one that has been made can seem unstable, most of all where that element is among its competing phases.", "r²SCAN can give a metal moments that are too large, or that the real one lacks, and can choose the wrong order."], "caution": "Some of these results are doubtful; see the notes after them.", "structure": {"cell": {"a": 6.059, "c": 3.635}, "sites": [["Ti", "3f", 0.4316, 0, 0], ["Co", "3g", 0.7545, 0, 0.5], ["Si", "1a", 0, 0, 0], ["Si", "2d", "1/3", "2/3", 0.5]], "relaxed_in": "r²SCAN", "starting_structure": "a calculated one from the Materials Project"}, "values": {"sites": {"Ti": {"Vzz_1e21_V_per_m2": -1.17, "asymmetry": 0.07, "isotope": "49Ti", "quadrupole_coupling_size_MHz": 6.98, "highest_NQR_line_MHz": 1.49}, "Co": {"Vzz_1e21_V_per_m2": 0.16, "asymmetry": 0.16, "Vzz_axis": "along c", "isotope": "59Co", "quadrupole_coupling_size_MHz": 1.58, "highest_NQR_line_MHz": 0.338}, "Si1": {"Vzz_1e21_V_per_m2": -2.86, "asymmetry": 0.0}, "Si2": {"Vzz_1e21_V_per_m2": -0.4, "asymmetry": 0.0}}}, "ground_state": {"method": "r²SCAN", "program": "dft", "energy_above_hull_meV_per_atom": 22, "magnetic_order": "antiferromagnetic"}, "notes_on_the_results": {"notes": ["At Co, a coarser mesh of k-points changes the gradient by 11%.", "By Löwdin's projections, Co's d orbitals hold 7.92 electrons, and dxy + dx²−y² − (dxz + dyz)/2 − dz² is −0.07, with z along the axis of Vzz. These counts move charge from anions to cations, so they compare only between sites with like neighbours, and to about 0.03 electron. A positive imbalance makes Vzz more positive, but uneven p orbitals, which aren't counted, often outweigh it.", "At Ti, Si1 and Si2, a coarser mesh of k-points may change the gradient by up to a quarter, or by 0.04 × 10²¹ V/m² where it is small.", "The remaining notes are on the crystal's structure and ground state.", "The crystal lies 22 meV per atom above another structure of this formula, one from the Materials Project in space group Pnma."]}, "run_times": {"this_property": ["r²SCAN single point with electric field gradients, 2 runs (18 atoms, spin-polarised): 32 s (448 k-points) and 41 s (1,089 k-points) on 16 vCPUs (AMD EPYC).", "r²SCAN single point (18 atoms, 448 k-points, spin-polarised): 33 s on 16 vCPUs (AMD EPYC).", "Together these used 28 vCPU-minutes."]}}